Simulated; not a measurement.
{"formula": "La3Ni3Zn", "space_group": "Cmcm", "property": "surface energy and work function", "of": {"face": "(1 0 0)", "termination": "La3Ni3Zn, with La3Ni3Zn at 2.14 Å beneath it as cut"}, "method": {"name": "r²SCAN on a slab", "program": "dft", "known_error": "In our r²SCAN tests, work functions were 0.2 eV too low on average and up to 0.7 (37 faces of 16 crystals), and five elements' mean surface energies within 21% of measurement; compounds' are untested."}, "notes": ["The slab has no spin, so any moment that Ni would take up at the face is left out.", "The surface stress is rough: in our test on one face of a metal, it went from 0.8 to 1.9 N/m with the mesh and the thickness.", "The cut breaks 20.4 La–Ni (2.92 to 3.20 Å), 8.7 La–La (3.64 to 3.66 Å), 5.8 La–Zn (3.34 Å) and 5.8 Ni–Zn (2.53 Å) bonds per nm², for the two new faces together.", "The slab is bare and stoichiometric. A learned potential (PET-OMat) chose its cut and starting positions, from which r²SCAN relaxed it. A reconstruction may have been missed, and no other thickness was tried."], "values": {"surface_energy_J_per_m2": 1.07, "work_function_eV": 2.77, "tensile_surface_stress_averaged_over_directions_N_per_m": 1.1, "outer_atoms_move_out_from_slab_middle_A": {"La": 0.16, "Ni": -0.34, "Zn": -0.12}}, "structure": {"cell": {"a": 4.284, "b": 10.061, "c": 13.655}, "sites": [["La", "4c", 0, 0.0067, 0.25], ["La", "8f", 0, 0.2877, 0.1043], ["Ni", "4c", 0, 0.7034, 0.25], ["Ni", "8f", 0, 0.4286, 0.5829], ["Zn", "4a", 0, 0, 0]], "relaxed_in": "r²SCAN", "starting_structure": "a calculated one from the Materials Project", "slab": {"atoms": 70, "thickness_A": 10.7, "surface_cell": {"a": 10.06, "b": 13.66, "gamma": 90.0}}}, "ground_state": {"method": "r²SCAN", "program": "dft", "energy_above_hull_meV_per_atom": 0, "magnetic_order": "none"}, "run_times": {"this_property": ["The learned potential PET-OMat, first guess at the structure, which DFT may not use (14 atoms): 8 s on 4 vCPUs (Intel Xeon).", "The learned potential PET-OMat, screening and relaxations of candidate slabs, 4 runs (at most 112 atoms): from 49 s (1 face) to 7.0 min (14 faces) on 16 vCPUs, summing to 10 min.", "r²SCAN relaxation in a fixed cell, 3 runs (cell with vacuum): from 34 s (42 atoms, 27 k-points, 6 steps) to 2.3 min (28 atoms, 36 k-points, 5 steps) on 16 vCPUs, summing to 4.6 min.", "r²SCAN relaxation in a fixed cell (14 atoms, 81 k-points, cell with vacuum, 5 steps): 89 s on 4 vCPUs (AMD EPYC 9R45).", "r²SCAN single point, 5 runs: from 44 s (28 atoms, 78 k-points, cell with vacuum) to 3.4 min (70 atoms, 24 k-points, cell with vacuum) on 16 vCPUs, summing to 8.6 min.", "r²SCAN single point, 3 runs (14 atoms): from 68 s (169 k-points, cell with vacuum) to 3.7 min (676 k-points) on 4 vCPUs, summing to 7.3 min.", "Together these used 6.8 vCPU-hours.", "These runs were for 4 cuts of its faces together."]}}